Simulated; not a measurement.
{"material": "amorphous Zr₀.₉Al₀.₁O₁.₉₅ on monolayer WSe₂", "family": "amorphous insulators on monolayer channels", "design": {"channel": "WSe2", "host": "Zr", "guest": "Al", "share": 0.1, "nitrogen": 0}, "what": "one periodic stack of amorphous Zr₀.₉Al₀.₁O₁.₉₅ and monolayer WSe₂, with two interfaces", "formula": "Al4W12Zr36H8O82Se24", "method": "A stack is periodic, with one perfect trigonal prismatic sheet of 12 formula units between the two faces of a film of the insulator. The film was melted and quenched alone by the learned potential PET-MAD, with every mass set to 25 u, and four hydrogens on each face, which extra anions balance (two H₂O in an oxide). Restraints kept it within 21 Å, the anions apart, and each hydrogen on an anion near its face. That potential, with D3's dispersion, laid the sheet on the film and set the stack's height. Then r²SCAN+rVV10 relaxed its atoms for up to about eight steps at Γ, and r²SCAN at one other k-point lined up the sheet and the film's middle by the potentials at their atoms. The insulator's edges are medians over 6 cells of the glass alone, which PET-MAD quenched and r²SCAN relaxed. They are from PBE0 with 1/ε∞ of exact exchange, in one snapshot of PET-MAD's zero-point and 300 K vibrations. The sheet is cut from the 2H crystal, as r²SCAN+rVV10 relaxes that. Its edges are the free sheet's in HSE06, each moved as spin–orbit coupling moves r²SCAN's. The code is our DFT code, but for the crystal, the spin–orbit shifts and the glass's ε∞, which are VASP's.", "check_against_measurements": {"summary": "This method failed its check, against 20 barriers for holes by photoemission on MoS₂ and WS₂ of one or more layers. A change of insulator was 1.31 eV off (root mean square), where 0.5 was allowed and predicting no change gives 1.28. The values were 1.0 eV off, and the worst, one each of TiO₂ and ZnO, 2.5 eV. Three changes of channel on silica were 0.95 eV off, against 0.57. Six conduction edges by internal photoemission were from 0.4 eV too low to 1.4 eV too high. These figures are from before hydrogen was tethered to the anions in the melt. The channel's gap, which the barrier for electrons subtracts, is unchecked, as are the density, the permittivity and the bonds.", "properties": {}}, "caveats": ["The barriers rest on the dipoles of the film's faces, which the potential and the assumed amount of hydrogen set, and the standard errors leave that out. The potential feels no long-range field, and nothing keeps a film unpolarised. So a stack's barriers are for the film's middle, between faces whose own can differ by 2 eV. An insulator that is grown on a sheet may meet it quite differently, and its screening of the sheet's gap isn't included.", "A stack has a gap if r²SCAN gives it over 0.3 eV at its one k-point. The others are averaged in, and the mean is unsound if they are the majority.", "By our own rule, a cell is partly crystallised if its cations' strongest Bragg peak is over half a perfect crystal's. Glassy ones have 0.15 to 0.4 of it, and some lie between.", "The hybrid's gaps of these glasses can miss those of real films by about 2 eV either way. Silica's is 9.9 eV against a measured 8.9 (Afanas'ev and Stesmans, 2000).", "The quick quench leaves defects in some films, such as molecules of water, or silicon with under four anions."], "this_stack": {"electron_barrier_ev": 0.758, "hole_barrier_ev": 3.124, "r2scan_gap_at_one_k_point_ev": 2.282}, "mean_of_all_stacks": {"electron_barrier_ev": 1.138, "hole_barrier_ev": 2.744, "percent_with_a_gap": 100.0}, "partly_crystallised": false, "strongest_bragg_peak_of_the_cations": 0.242, "closest_pair_across_without_hydrogen": {"atoms": "Se–O", "angstrom": 2.93}, "hydrogens_on_no_anion": 0, "oxygens_with_two_or_more_hydrogens": 0, "quench_ps": 13.8, "structure_from_learned_potential": {"lattice_angstrom": [[11.424, 0.0, 0.0], [-5.712, 9.894, 0.0], [0.0, 0.0, 25.314]], "sites_fractional": [["W", 0.1893, 0.6842, 0.0566], ["Se", 0.8559, 0.3519, 0.9914], ["Se", 0.8564, 0.3504, 0.1228], ["W", 0.357, 0.0186, 0.0567], ["Se", 0.0223, 0.6838, 0.991], ["Se", 0.0241, 0.6859, 0.1228], ["W", 0.1899, 0.1853, 0.0564], ["Se", 0.8569, 0.8515, 0.9909], ["Se", 0.859, 0.8541, 0.1214], ["W", 0.355, 0.5173, 0.0562], ["Se", 0.0239, 0.1858, 0.9904], ["Se", 0.0233, 0.1851, 0.1223], ["W", 0.5228, 0.8514, 0.0561], ["Se", 0.1887, 0.5174, 0.9904], ["Se", 0.1897, 0.518, 0.1222], ["W", 0.5224, 0.3507, 0.0574], ["Se", 0.1908, 0.0188, 0.9906], ["Se", 0.1903, 0.019, 0.1221], ["W", 0.6907, 0.6865, 0.0573], ["Se", 0.3575, 0.3514, 0.9908], ["Se", 0.3555, 0.3516, 0.1225], ["W", 0.8576, 0.0196, 0.0561], ["Se", 0.5238, 0.6845, 0.9909], ["Se", 0.5221, 0.684, 0.1212], ["W", 0.6893, 0.1846, 0.0568], ["Se", 0.3561, 0.8514, 0.9908], ["Se", 0.3566, 0.8513, 0.1221], ["W", 0.8575, 0.5185, 0.0579], ["Se", 0.5235, 0.1857, 0.9909], ["Se", 0.523, 0.1844, 0.1229], ["W", 0.0245, 0.8521, 0.0564], ["Se", 0.6906, 0.5195, 0.9937], ["Se", 0.6895, 0.5188, 0.1231], ["W", 0.0232, 0.3514, 0.0566], ["Se", 0.6899, 0.0186, 0.9907], ["Se", 0.6898, 0.0172, 0.1219], ["O", 0.9954, 0.6838, 0.6029], ["O", 0.1494, 0.0642, 0.4253], ["O", 0.6764, 0.6104, 0.7716], ["O", 0.9761, 0.4703, 0.6856], ["O", 0.5578, 0.9567, 0.4117], ["O", 0.1369, 0.0566, 0.3194], ["O", 0.7655, 0.2258, 0.3631], ["Zr", 0.2928, 0.1047, 0.3628], ["O", 0.5799, 0.4376, 0.3101], ["Zr", 0.3155, 0.1856, 0.7759], ["Zr", 0.5531, 0.9984, 0.4953], ["O", 0.7603, 0.4907, 0.404], ["Zr", 0.5954, 0.0427, 0.3418], ["Al", 0.9329, 0.5943, 0.6634], ["Zr", 0.6974, 0.3724, 0.3441], ["O", 0.2276, 0.2769, 0.7277], ["O", 0.8948, 0.9708, 0.5396], ["Zr", 0.215, 0.2409, 0.4695], ["Zr", 0.8649, 0.2966, 0.6544], ["O", 0.9379, 0.4305, 0.4754], ["O", 0.919, 0.3234, 0.5745], ["O", 0.7501, 0.4646, 0.5217], ["Zr", 0.2293, 0.8885, 0.7007], ["Zr", 0.6185, 0.419, 0.8096], ["O", 0.6974, 0.9992, 0.6113], ["O", 0.6618, 0.1089, 0.8122], ["Zr", 0.9577, 0.1716, 0.5521], ["O", 0.4597, 0.7476, 0.2361], ["O", 0.6494, 0.2107, 0.4622], ["Zr", 0.3112, 0.6402, 0.5952], ["O", 0.0405, 0.3929, 0.3916], ["Zr", 0.5809, 0.1489, 0.7428], ["Zr", 0.7931, 0.9048, 0.4682], ["O", 0.9378, 0.3423, 0.8233], ["O", 0.6703, 0.71, 0.4326], ["Al", 0.3619, 0.6976, 0.2939], ["O", 0.2505, 0.4821, 0.6378], ["O", 0.8239, 0.8272, 0.3213], ["Al", 0.843, 0.1828, 0.8002], ["O", 0.957, 0.1691, 0.6404], ["O", 0.1456, 0.6846, 0.4348], ["O", 0.4644, 0.8585, 0.5645], ["O", 0.1946, 0.5767, 0.2998], ["O", 0.7573, 0.811, 0.6441], ["O", 0.2923, 0.3481, 0.2729], ["O", 0.1851, 0.1132, 0.8321], ["O", 0.0768, 0.9822, 0.6229], ["Zr", 0.4194, 0.4399, 0.3286], ["O", 0.5466, 0.9687, 0.6984], ["O", 0.778, 0.5928, 0.6835], ["O", 0.5031, 0.4626, 0.6677], ["O", 0.8936, 0.0758, 0.8256], ["O", 0.7979, 0.1679, 0.7278], ["O", 0.8287, 0.5067, 0.8053], ["Zr", 0.9371, 0.512, 0.549], ["O", 0.932, 0.8292, 0.4317], ["O", 0.3431, 0.3001, 0.3871], ["Zr", 0.4187, 0.7538, 0.7164], ["O", 0.267, 0.2464, 0.6362], ["O", 0.4268, 0.3948, 0.7971], ["O", 0.8758, 0.0368, 0.405], ["Al", 0.3262, 0.4132, 0.6798], ["O", 0.359, 0.6579, 0.4312], ["O", 0.035, 0.2668, 0.478], ["O", 0.3079, 0.7759, 0.6528], ["Zr", 0.0154, 0.4212, 0.3162], ["O", 0.6264, 0.817, 0.7358], ["O", 0.292, 0.4408, 0.4694], ["Zr", 0.2805, 0.1317, 0.5806], ["O", 0.2272, 0.9115, 0.3846], ["O", 0.0053, 0.2672, 0.2758], ["Zr", 0.4981, 0.9999, 0.6199], ["O", 0.4985, 0.2121, 0.8087], ["Zr", 0.9609, 0.8297, 0.5696], ["O", 0.1386, 0.9434, 0.5298], ["Zr", 0.7481, 0.9766, 0.6891], ["O", 0.9655, 0.6939, 0.5034], ["O", 0.6425, 0.2019, 0.656], ["O", 0.643, 0.4371, 0.8869], ["O", 0.6374, 0.345, 0.7301], ["O", 0.1456, 0.1912, 0.5448], ["O", 0.4055, 0.85, 0.3276], ["O", 0.7001, 0.7273, 0.2204], ["O", 0.6833, 0.9777, 0.2911], ["O", 0.3235, 0.0063, 0.627], ["O", 0.5036, 0.7214, 0.6437], ["O", 0.3571, 0.2022, 0.5011], ["Zr", 0.4887, 0.6099, 0.4746], ["O", 0.3866, 0.0795, 0.726], ["Zr", 0.5657, 0.2981, 0.5118], ["Zr", 0.6233, 0.6508, 0.6992], ["O", 0.938, 0.8143, 0.8185], ["O", 0.4579, 0.622, 0.5513], ["Zr", 0.1489, 0.5093, 0.4592], ["O", 0.7829, 0.0915, 0.4947], ["O", 0.8098, 0.4421, 0.6184], ["O", 0.5564, 0.4718, 0.4773], ["O", 0.3025, 0.8132, 0.7533], ["O", 0.9189, 0.0037, 0.7251], ["O", 0.4044, 0.5684, 0.7276], ["O", 0.6061, 0.839, 0.4967], ["O", 0.5433, 0.1163, 0.5519], ["Zr", 0.0022, 0.0023, 0.8001], ["Zr", 0.8784, 0.6677, 0.7676], ["Zr", 0.9716, 0.9582, 0.3668], ["O", 0.3544, 0.922, 0.4721], ["O", 0.1455, 0.0121, 0.7343], ["Zr", 0.1238, 0.8539, 0.46], ["Zr", 0.339, 0.8138, 0.4056], ["O", 0.7571, 0.7296, 0.5336], ["O", 0.5014, 0.1588, 0.3389], ["Zr", 0.6258, 0.3813, 0.6514], ["Zr", 0.6583, 0.7929, 0.2852], ["Zr", 0.7681, 0.6091, 0.4647], ["O", 0.0329, 0.7296, 0.7106], ["Zr", 0.0909, 0.117, 0.6781], ["O", 0.4757, 0.6426, 0.3214], ["O", 0.4989, 0.2954, 0.5881], ["Zr", 0.6343, 0.8043, 0.5807], ["O", 0.8614, 0.4492, 0.3003], ["Zr", 0.8509, 0.2481, 0.4399], ["O", 0.1553, 0.5729, 0.538], ["H", 0.9248, 0.1822, 0.2686], ["H", 0.7751, 0.7113, 0.2203], ["H", 0.1951, 0.2994, 0.2675], ["H", 0.4512, 0.7998, 0.2081], ["H", 0.9143, 0.4107, 0.8152], ["H", 0.4091, 0.4619, 0.7801], ["H", 0.6259, 0.1221, 0.8446], ["H", 0.7361, 0.4814, 0.8976]]}, "structure_after_r2scan": {"lattice_angstrom": [[11.424, 0.0, 0.0], [-5.712, 9.894, 0.0], [0.0, 0.0, 25.314]], "sites_fractional": [["W", 0.2694, 0.7629, 0.0536], ["Se", 0.9359, 0.4295, 0.9877], ["Se", 0.9366, 0.4294, 0.1202], ["W", 0.4362, 0.0967, 0.0541], ["Se", 0.103, 0.7632, 0.9878], ["Se", 0.1038, 0.7636, 0.1199], ["W", 0.2697, 0.2635, 0.0541], ["Se", 0.9369, 0.9305, 0.9876], ["Se", 0.9364, 0.93, 0.1197], ["W", 0.4357, 0.5961, 0.0532], ["Se", 0.1034, 0.2631, 0.9876], ["Se", 0.1027, 0.2631, 0.1199], ["W", 0.603, 0.9301, 0.0529], ["Se", 0.2687, 0.5959, 0.9874], ["Se", 0.269, 0.5956, 0.1193], ["W", 0.6023, 0.4293, 0.0539], ["Se", 0.27, 0.0971, 0.9879], ["Se", 0.2695, 0.0966, 0.12], ["W", 0.7697, 0.7644, 0.0536], ["Se", 0.4358, 0.4291, 0.9879], ["Se", 0.4364, 0.4308, 0.12], ["W", 0.9367, 0.0967, 0.0536], ["Se", 0.6028, 0.7629, 0.987], ["Se", 0.6018, 0.7636, 0.1183], ["W", 0.7696, 0.2633, 0.054], ["Se", 0.4357, 0.9304, 0.9876], ["Se", 0.4368, 0.9291, 0.1195], ["W", 0.9378, 0.5964, 0.0542], ["Se", 0.6028, 0.2627, 0.9881], ["Se", 0.6029, 0.2633, 0.1201], ["W", 0.1032, 0.93, 0.0538], ["Se", 0.7717, 0.5977, 0.9891], ["Se", 0.77, 0.5969, 0.1194], ["W", 0.1023, 0.4291, 0.0536], ["Se", 0.7705, 0.0976, 0.9874], ["Se", 0.7693, 0.0957, 0.1196], ["O", 0.972, 0.6601, 0.6035], ["O", 0.1304, 0.04, 0.426], ["O", 0.6506, 0.5858, 0.7726], ["O", 0.9506, 0.4467, 0.6866], ["O", 0.5338, 0.934, 0.4128], ["O", 0.1145, 0.0334, 0.3204], ["O", 0.7406, 0.2009, 0.3658], ["Zr", 0.2726, 0.0823, 0.3625], ["O", 0.5595, 0.4126, 0.311], ["Zr", 0.2909, 0.1621, 0.7767], ["Zr", 0.5287, 0.9749, 0.496], ["O", 0.7379, 0.4688, 0.405], ["Zr", 0.5737, 0.0187, 0.3421], ["Al", 0.9072, 0.5704, 0.6638], ["Zr", 0.6781, 0.3496, 0.3451], ["O", 0.2013, 0.2524, 0.7277], ["O", 0.872, 0.948, 0.5414], ["Zr", 0.1933, 0.2181, 0.4694], ["Zr", 0.8406, 0.2733, 0.6553], ["O", 0.9157, 0.4066, 0.4759], ["O", 0.8969, 0.3013, 0.5753], ["O", 0.7282, 0.4427, 0.5219], ["Zr", 0.2025, 0.8636, 0.7015], ["Zr", 0.5905, 0.3968, 0.8135], ["O", 0.6719, 0.9755, 0.6134], ["O", 0.6455, 0.0981, 0.8132], ["Zr", 0.9368, 0.1499, 0.5532], ["O", 0.4491, 0.7288, 0.2361], ["O", 0.6257, 0.1869, 0.4636], ["Zr", 0.2871, 0.6183, 0.5957], ["O", 0.0198, 0.3702, 0.3923], ["Zr", 0.5556, 0.1268, 0.7442], ["Zr", 0.7708, 0.8829, 0.4701], ["O", 0.9285, 0.327, 0.817], ["O", 0.648, 0.689, 0.4343], ["Al", 0.3493, 0.6757, 0.2935], ["O", 0.2263, 0.459, 0.6376], ["O", 0.8008, 0.8032, 0.3264], ["Al", 0.824, 0.1647, 0.7993], ["O", 0.9347, 0.1467, 0.6404], ["O", 0.1243, 0.6615, 0.4347], ["O", 0.4394, 0.8357, 0.5656], ["O", 0.1826, 0.5543, 0.3025], ["O", 0.73, 0.7861, 0.6465], ["O", 0.2732, 0.3233, 0.2748], ["O", 0.1602, 0.089, 0.8324], ["O", 0.0525, 0.9566, 0.6241], ["Zr", 0.4012, 0.4186, 0.3296], ["O", 0.5203, 0.9448, 0.7002], ["O", 0.7521, 0.5671, 0.6845], ["O", 0.4779, 0.4402, 0.6667], ["O", 0.8693, 0.0545, 0.8256], ["O", 0.773, 0.1448, 0.7277], ["O", 0.7969, 0.4771, 0.8066], ["Zr", 0.914, 0.4884, 0.5493], ["O", 0.9099, 0.8093, 0.4337], ["O", 0.3208, 0.2767, 0.388], ["Zr", 0.3902, 0.7279, 0.7178], ["O", 0.2427, 0.2226, 0.6366], ["O", 0.4, 0.3706, 0.7963], ["O", 0.8566, 0.0185, 0.4076], ["Al", 0.3006, 0.3881, 0.6794], ["O", 0.3377, 0.6347, 0.4314], ["O", 0.0147, 0.2455, 0.4791], ["O", 0.2805, 0.7508, 0.6539], ["Zr", 0.001, 0.3993, 0.3163], ["O", 0.5978, 0.7906, 0.7373], ["O", 0.2705, 0.4183, 0.4703], ["Zr", 0.2587, 0.1091, 0.5811], ["O", 0.2069, 0.8882, 0.3844], ["O", 0.9897, 0.2407, 0.2792], ["Zr", 0.4752, 0.9779, 0.6211], ["O", 0.4739, 0.19, 0.8106], ["Zr", 0.9403, 0.8074, 0.5698], ["O", 0.1183, 0.9208, 0.5305], ["Zr", 0.72, 0.95, 0.6912], ["O", 0.9443, 0.6717, 0.5037], ["O", 0.618, 0.1789, 0.6569], ["O", 0.5989, 0.4323, 0.8889], ["O", 0.6028, 0.3198, 0.7301], ["O", 0.1232, 0.1665, 0.5449], ["O", 0.3879, 0.8267, 0.3276], ["O", 0.7197, 0.7464, 0.2188], ["O", 0.6688, 0.9583, 0.2935], ["O", 0.301, 0.9849, 0.6286], ["O", 0.4775, 0.7, 0.6448], ["O", 0.3351, 0.1802, 0.5016], ["Zr", 0.4665, 0.5881, 0.476], ["O", 0.3605, 0.0532, 0.7281], ["Zr", 0.5435, 0.276, 0.5123], ["Zr", 0.5954, 0.6251, 0.7008], ["O", 0.9105, 0.7887, 0.8176], ["O", 0.4351, 0.6003, 0.5527], ["Zr", 0.1271, 0.4859, 0.4597], ["O", 0.7609, 0.0696, 0.4965], ["O", 0.7858, 0.4186, 0.6189], ["O", 0.5346, 0.4508, 0.478], ["O", 0.2744, 0.7877, 0.754], ["O", 0.8933, 0.9821, 0.726], ["O", 0.3793, 0.543, 0.7275], ["O", 0.5836, 0.8174, 0.4984], ["O", 0.5185, 0.0927, 0.5529], ["Zr", 0.9764, 0.9781, 0.8012], ["Zr", 0.8506, 0.6393, 0.7682], ["Zr", 0.9509, 0.9381, 0.3686], ["O", 0.3297, 0.8961, 0.4728], ["O", 0.1193, 0.9887, 0.735], ["Zr", 0.1047, 0.8311, 0.4606], ["Zr", 0.3173, 0.7899, 0.4049], ["O", 0.7344, 0.7072, 0.5349], ["O", 0.4798, 0.1355, 0.3397], ["Zr", 0.6011, 0.3591, 0.6521], ["Zr", 0.6468, 0.7763, 0.2834], ["Zr", 0.7466, 0.5884, 0.4652], ["O", 0.0061, 0.7051, 0.7112], ["Zr", 0.0658, 0.0925, 0.6788], ["O", 0.4635, 0.6219, 0.3203], ["O", 0.4756, 0.2728, 0.5884], ["Zr", 0.6106, 0.7813, 0.5826], ["O", 0.8457, 0.4263, 0.3032], ["Zr", 0.8302, 0.2243, 0.4407], ["O", 0.1325, 0.5506, 0.5383], ["H", 0.9112, 0.1593, 0.2671], ["H", 0.8058, 0.752, 0.2141], ["H", 0.176, 0.2722, 0.2691], ["H", 0.4459, 0.785, 0.2085], ["H", 0.9022, 0.3946, 0.8126], ["H", 0.3798, 0.4368, 0.7803], ["H", 0.6095, 0.1039, 0.8468], ["H", 0.6763, 0.4896, 0.9106]]}, "definitions": "The barrier for holes is the channel's valence edge less the insulator's, and that for electrons is the insulator's conduction edge less the channel's. By our own rule, the glass's valence edge passes over one filled level for every 20 anions, which in oxides usually puts it 0.2 to 0.7 eV under the highest, and with nitrogen can put it further. Its conduction edge passes over up to as many empty levels that are spread over fewer than ten atoms.", "run_times": ["r²SCAN and HSE06 on the channel in our DFT code, 2 runs (3 to 12 atoms): 24 to 45 s each on 16 vCPUs (AMD EPYC, Intel Xeon).", "melt, quench and vibrations of the glass with PET-MAD, 6 runs (103 atoms): 2,084 to 2,220 s each on 4 vCPUs (AMD EPYC).", "r²SCAN relaxation of the glass in our DFT code, 6 runs (103 atoms): 127 to 911 s each on 16 vCPUs (AMD EPYC, Intel Xeon).", "levels of the glass in our DFT code, once with HSE06 and twice with dielectric-dependent PBE0, 6 runs (103 atoms): 203 to 425 s each on 16 vCPUs (AMD EPYC, Intel Xeon).", "melt and quench of the film with PET-MAD, 16 runs (130 atoms): 946 to 2,653 s each on 4 vCPUs (AMD EPYC, Intel Xeon).", "relaxation of the sheet on the film with PET-MAD and D3, 16 runs (166 atoms): 270 to 628 s each on 4 vCPUs (AMD EPYC, Intel Xeon).", "r²SCAN+rVV10 relaxation of the stack in our DFT code, 16 runs (166 atoms): 73 to 210 s each on 16 vCPUs (AMD EPYC, Intel Xeon)."]}